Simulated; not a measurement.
{"material": "amorphous SiO₂/largely crystalline HfO₂ with an oxide layer of 50% B and 50% Zr", "family": "dipole layers between amorphous silica and largely crystalline hafnia", "design": {"dopant": "B", "codopant": "Zr", "share": 50}, "added_cations_1e14_per_cm2": {"B": 3.63, "Zr": 3.63}, "method": "Learned potentials made this structure. NEP89 quenched the two films, and PET-MAD relaxed them, and then, with every mass set to 25 u, melted the middle of the stack at 5000 K, held it at 3200 K for 4.5 ps, cooled it to 1400 K in 9 ps and then to 100 K, and relaxed it. r²SCAN at 500 eV (PAW, Γ point, dipole correction) then relaxed it for up to 12 steps, towards 0.12 eV/Å. Atoms tagged 0 stayed where the potentials put them, and those tagged 2 moved as one body. The undoped stacks' and crystalline oxides' values were calculated beforehand in the DFT code, with the same PAW files. A threshold shift is the vacuum step of a blank, which is the same stack with a layer of HfO₂, less this stack's.", "check_against_measurements": "This method missed its check: for six elements, differences between mean shifts were 0.32 V off, where 0.25 was allowed and predicting no change gives 0.44. That supports a large change's direction, and not its size. The other quantities are unchecked. No measured shift was compared for B. No measured shift was compared for Zr.", "limits": "There is no silicon channel, gate metal or fixed charge, and the layer was put at the interface by hand. The potentials have no explicit long-range electrostatics. PET-MAD's energies favour large dipoles more than r²SCAN's do, so it probably exaggerates differences between layers. The slab's free faces can set its gap. The melt's height is fixed by an assumed volume for each oxide, which the added thickness mostly repeats.", "note": "This is one small glass. Its step scatters from glass to glass by 0.6 to 1.2 V, depending on the layer, so only the mean of many is a prediction. A state's shares are as the DFT code divides it among the atoms, and another division would give other shares.", "zero_of_the_shifts": "The blank only adds HfO₂ to HfO₂, which should shift nothing, yet its vacuum step lies 0.26 ± 0.05 V from that of the stack with no layer, for an unknown cause. So the zero of these shifts is unsure by about that much, and those from the blank were mostly more negative than the measured ones. This layer's mean shift is negative from the blank and positive from the stack with no layer, so the calculation doesn't show which way it moves a threshold.", "threshold_shift_of_all_cells_V": {"mean": -0.126, "standard_error": 0.064, "cells": 127, "mean_from_the_stack_with_no_layer": 0.138}, "r2SCAN": {"vacuum_step_hafnia_less_silica_eV": -1.578, "slab_gap_eV": 4.429, "highest_filled_state_shares": {"Si": 0.0, "O": 0.94, "Hf": 0.01, "Zr": 0.03, "B": 0.02}, "lowest_empty_state_shares": {"Si": 0.0, "O": 0.38, "Hf": 0.39, "Zr": 0.22, "B": 0.0}, "threshold_shift_V": -0.354, "largest_force_left_eV_per_angstrom": 0.083, "dopants": {"B": {"effective_coordination_number": 3.35, "oxygen_bond_angstrom": 1.412, "share_of_its_oxygens_on_Si": 0.17, "share_of_its_oxygens_on_Hf": 0.42}, "Zr": {"effective_coordination_number": 5.12, "oxygen_bond_angstrom": 2.069, "share_of_its_oxygens_on_Si": 0.3, "share_of_its_oxygens_on_Hf": 0.6}}, "Si_O_Si_bridges": 44, "oxygens_on_one_Si": 8, "O_O_bonds": 0}, "structure_from_the_learned_potentials": {"cell_angstrom": [10.5, 10.5, 29.0], "elements": "Si O O O O Si Si O O O Si O Si O O Si Si O Si Si O O O O O O O Si O O Si O O O O O O O Si O Si Si O O Si O Si O O O O Si O O O O Si O O O Si O O Si O O Si O O Si Si Si O Hf Hf O O O O O O O O Hf O Hf O O O O O Hf O Hf O Hf O O O O O Hf Hf O O Hf Hf O O O O O Hf Hf O O O O Hf Hf O O O O Hf Hf O O O O Hf Hf O O Hf Hf O Hf Hf O O O Hf O Zr O O B Zr O Zr Zr O O O B B O O O O O O O O B", "tags": "0000010110110111001010101011001011000011011001010110110111100001101001002212221211111122212121211221211122121112221111221221121112222221122122111111111111111111111111", "positions_angstrom": [[2.89, 8.423, 5.928], [7.888, 6.806, 6.276], [8.286, 2.009, 7.254], [9.665, 8.575, 5.78], [4.387, 8.602, 5.353], [7.84, 3.382, 12.17], [6.776, 9.222, 8.81], [4.158, 3.682, 9.793], [0.357, 6.289, 17.886], [8.072, 8.752, 7.946], [9.793, 10.047, 12.147], [8.032, 4.557, 11.029], [1.938, 3.24, 6.995], [7.16, 0.164, 9.538], [6.26, 7.653, 12.708], [9.263, 4.914, 9.957], [1.843, 8.073, 8.469], [3.144, 2.26, 6.516], [6.848, 8.75, 11.677], [1.388, 6.0, 6.47], [5.632, 1.986, 10.674], [4.971, 0.527, 5.763], [0.473, 9.05, 11.82], [1.742, 9.541, 5.571], [6.539, 8.269, 10.125], [8.966, 5.626, 8.464], [10.276, 5.994, 10.634], [5.491, 7.161, 14.106], [0.643, 9.047, 7.928], [0.4, 2.81, 6.691], [0.184, 1.978, 10.197], [2.182, 4.626, 6.232], [2.986, 9.261, 12.558], [6.329, 7.838, 15.302], [7.006, 9.18, 5.518], [5.868, 2.868, 6.207], [1.496, 6.551, 8.001], [10.315, 5.756, 6.172], [1.926, 8.405, 11.664], [6.154, 10.217, 11.911], [8.16, 8.385, 6.351], [6.749, 0.883, 10.946], [7.896, 1.822, 11.621], [10.125, 0.452, 6.3], [8.85, 5.644, 6.841], [1.746, 2.296, 10.659], [0.329, 9.528, 6.39], [2.2, 8.286, 10.04], [4.987, 1.571, 8.266], [9.961, 3.434, 9.945], [1.722, 6.905, 12.256], [9.874, 1.693, 7.272], [10.174, 0.909, 11.322], [4.641, 9.984, 14.831], [2.157, 7.042, 5.493], [3.939, 7.601, 14.202], [3.378, 9.143, 14.202], [2.276, 5.004, 10.687], [8.434, 9.184, 11.824], [5.635, 9.435, 7.683], [4.702, 1.822, 6.674], [6.578, 3.609, 8.569], [3.113, 8.473, 7.545], [1.07, 5.607, 11.563], [9.78, 10.388, 13.777], [1.97, 3.516, 8.58], [2.568, 3.584, 10.035], [10.328, 1.296, 8.757], [8.047, 4.34, 6.377], [5.366, 2.76, 9.304], [7.188, 3.207, 7.099], [5.518, 9.542, 6.069], [3.532, 2.241, 21.82], [0.031, 0.771, 23.213], [1.87, 7.528, 18.43], [7.027, 2.241, 21.824], [5.276, 4.728, 23.589], [5.282, 7.17, 23.64], [6.227, 9.336, 17.779], [5.283, 9.978, 23.586], [0.052, 3.399, 18.038], [10.234, 0.816, 16.249], [8.712, 8.931, 19.892], [3.527, 10.342, 19.461], [10.283, 7.378, 15.472], [0.116, 4.962, 19.48], [0.028, 4.769, 21.632], [0.026, 7.492, 21.827], [0.037, 10.02, 21.628], [7.001, 3.786, 18.216], [1.784, 9.975, 23.584], [5.17, 7.618, 18.4], [3.529, 4.77, 21.634], [3.572, 5.005, 19.555], [0.029, 2.244, 21.826], [7.125, 5.241, 19.565], [0.309, 8.92, 17.769], [3.53, 7.49, 21.83], [8.777, 4.728, 23.588], [1.832, 6.154, 19.91], [7.034, 7.488, 21.821], [1.998, 2.484, 18.053], [0.054, 9.371, 15.666], [3.541, 6.427, 17.978], [1.784, 1.917, 23.636], [3.532, 0.771, 23.211], [5.282, 2.496, 18.276], [8.776, 7.173, 23.647], [1.965, 9.333, 15.018], [5.456, 0.943, 19.68], [8.821, 3.663, 19.979], [3.536, 10.015, 21.629], [7.03, 6.022, 23.216], [8.778, 3.358, 22.115], [5.179, 3.605, 20.006], [6.967, 6.75, 18.043], [5.302, 8.882, 20.015], [6.934, 1.316, 17.442], [7.029, 0.773, 23.215], [8.779, 8.608, 22.112], [1.712, 8.874, 20.004], [1.777, 4.725, 23.588], [8.784, 9.981, 23.58], [5.28, 6.176, 19.851], [8.695, 2.619, 18.181], [1.779, 8.606, 22.112], [3.47, 8.918, 18.1], [8.275, 2.817, 16.126], [6.419, 3.452, 12.94], [5.277, 1.922, 23.642], [5.279, 3.361, 22.114], [5.283, 8.606, 22.113], [1.773, 7.167, 23.642], [7.03, 10.018, 21.631], [0.025, 6.021, 23.218], [7.037, 10.217, 19.444], [1.87, 3.608, 19.899], [1.78, 3.359, 22.112], [3.527, 6.02, 23.22], [5.43, 5.57, 14.339], [8.778, 1.921, 23.642], [7.031, 4.766, 21.633], [10.461, 10.05, 19.493], [5.774, 2.731, 15.951], [9.39, 1.735, 14.767], [8.861, 0.88, 19.215], [8.501, 9.051, 16.38], [1.959, 2.968, 14.862], [6.53, 9.723, 15.831], [1.532, 0.835, 19.241], [5.048, 3.69, 14.324], [8.94, 7.252, 17.49], [8.759, 5.778, 16.189], [8.929, 6.15, 19.446], [10.266, 5.283, 14.381], [10.417, 4.13, 13.605], [9.761, 6.092, 15.312], [0.629, 4.36, 12.445], [2.05, 2.475, 16.099], [3.669, 1.233, 18.009], [3.643, 3.749, 17.954], [3.06, 3.367, 14.152], [9.061, 3.392, 13.296], [0.603, 2.996, 14.368], [7.33, 1.007, 15.03], [7.045, 2.002, 16.084]]}, "structure_after_r2SCAN": {"cell_angstrom": [10.5, 10.5, 29.0], "elements": "Si O O O O Si Si O O O Si O Si O O Si Si O Si Si O O O O O O O Si O O Si O O O O O O O Si O Si Si O O Si O Si O O O O Si O O O O Si O O O Si O O Si O O Si O O Si Si Si O Hf Hf O O O O O O O O Hf O Hf O O O O O Hf O Hf O Hf O O O O O Hf Hf O O Hf Hf O O O O O Hf Hf O O O O Hf Hf O O O O Hf Hf O O O O Hf Hf O O Hf Hf O Hf Hf O O O Hf O Zr O O B Zr O Zr Zr O O O B B O O O O O O O O B", "tags": "0000010110110111001010101011001011000011011001010110110111100001101001002212221211111122212121211221211122121112221111221221121112222221122122111111111111111111111111", "positions_angstrom": [[2.89, 8.423, 5.928], [7.888, 6.806, 6.276], [8.286, 2.009, 7.254], [9.665, 8.575, 5.78], [4.387, 8.602, 5.353], [7.823, 3.544, 12.031], [6.776, 9.222, 8.81], [4.176, 3.733, 9.753], [0.522, 6.481, 17.517], [8.072, 8.752, 7.946], [9.848, 10.121, 12.046], [8.043, 4.728, 10.929], [1.938, 3.24, 6.995], [7.16, 0.189, 9.507], [6.375, 7.894, 12.922], [9.322, 4.998, 9.929], [1.843, 8.073, 8.469], [3.144, 2.26, 6.516], [6.91, 8.85, 11.715], [1.388, 6.0, 6.47], [5.561, 1.975, 10.658], [4.971, 0.527, 5.763], [0.552, 9.16, 11.736], [1.742, 9.541, 5.571], [6.539, 8.326, 10.184], [8.966, 5.626, 8.464], [10.342, 6.103, 10.555], [5.443, 7.353, 14.21], [0.643, 9.047, 7.928], [0.4, 2.81, 6.691], [0.21, 2.058, 10.154], [2.182, 4.626, 6.232], [3.075, 9.397, 12.396], [6.019, 7.982, 15.59], [7.006, 9.18, 5.518], [5.868, 2.868, 6.207], [1.496, 6.551, 8.001], [10.315, 5.756, 6.172], [1.993, 8.487, 11.603], [6.272, 10.333, 11.94], [8.16, 8.385, 6.351], [6.768, 0.963, 10.89], [7.887, 1.999, 11.46], [10.125, 0.452, 6.3], [8.85, 5.644, 6.841], [1.761, 2.373, 10.664], [0.329, 9.528, 6.39], [2.254, 8.31, 10.002], [4.987, 1.571, 8.266], [9.982, 3.504, 9.905], [1.787, 6.999, 12.213], [9.874, 1.693, 7.272], [10.162, 1.018, 11.283], [4.77, 10.186, 14.547], [2.157, 7.042, 5.493], [3.894, 7.785, 14.132], [3.459, 9.366, 14.029], [2.346, 5.118, 10.588], [8.513, 9.221, 11.78], [5.635, 9.435, 7.683], [4.702, 1.822, 6.674], [6.578, 3.609, 8.569], [3.113, 8.473, 7.545], [1.144, 5.722, 11.47], [9.842, 10.542, 13.643], [1.97, 3.516, 8.58], [2.591, 3.651, 10.018], [10.328, 1.296, 8.757], [8.047, 4.34, 6.377], [5.356, 2.772, 9.289], [7.188, 3.207, 7.099], [5.518, 9.542, 6.069], [3.695, 2.474, 21.445], [0.194, 1.003, 22.838], [2.03, 7.73, 18.059], [7.19, 2.473, 21.449], [5.439, 4.961, 23.214], [5.445, 7.402, 23.265], [6.322, 9.65, 17.493], [5.446, 10.21, 23.211], [0.222, 3.608, 17.657], [10.226, 1.066, 16.087], [8.875, 9.139, 19.525], [3.731, 10.5, 19.095], [10.41, 7.656, 15.126], [0.29, 5.156, 19.107], [0.191, 5.001, 21.258], [0.189, 7.725, 21.452], [0.2, 10.252, 21.253], [7.171, 3.989, 17.883], [1.947, 10.207, 23.209], [5.338, 7.823, 17.873], [3.692, 5.002, 21.259], [3.737, 5.235, 19.162], [0.192, 2.476, 21.451], [7.278, 5.471, 19.204], [0.385, 9.106, 17.461], [3.693, 7.722, 21.455], [8.94, 4.961, 23.213], [2.002, 6.376, 19.539], [7.197, 7.72, 21.446], [2.159, 2.663, 17.712], [0.142, 9.624, 15.42], [3.67, 6.626, 17.558], [1.947, 2.149, 23.261], [3.695, 1.003, 22.836], [5.441, 2.706, 17.945], [8.938, 7.405, 23.272], [2.062, 9.653, 14.829], [5.638, 1.184, 19.362], [9.01, 3.864, 19.604], [3.699, 10.247, 21.254], [7.193, 6.255, 22.842], [8.941, 3.591, 21.74], [5.335, 3.85, 19.642], [7.201, 7.028, 17.802], [5.426, 9.083, 19.626], [7.079, 1.508, 17.074], [7.192, 1.005, 22.84], [8.942, 8.841, 21.737], [1.884, 9.095, 19.628], [1.94, 4.957, 23.213], [8.946, 10.214, 23.205], [5.421, 6.398, 19.389], [8.875, 2.813, 17.812], [1.942, 8.838, 21.737], [3.606, 9.123, 17.696], [8.333, 3.08, 15.789], [6.39, 3.669, 12.76], [5.44, 2.154, 23.268], [5.442, 3.593, 21.74], [5.446, 8.839, 21.738], [1.936, 7.4, 23.267], [7.193, 10.251, 21.256], [0.188, 6.253, 22.843], [7.191, 10.44, 19.136], [2.03, 3.822, 19.533], [1.943, 3.591, 21.738], [3.69, 6.253, 22.845], [5.445, 5.754, 14.33], [8.94, 2.154, 23.267], [7.194, 4.998, 21.258], [10.614, 10.291, 19.153], [5.84, 2.92, 15.679], [9.451, 1.946, 14.519], [9.0, 1.098, 18.885], [8.538, 9.236, 16.015], [1.97, 3.218, 14.632], [6.648, 9.983, 15.588], [1.672, 1.044, 18.87], [5.013, 3.901, 14.136], [9.132, 7.486, 17.247], [8.849, 6.088, 15.872], [9.124, 6.349, 19.133], [10.171, 5.634, 13.93], [10.41, 4.365, 13.407], [9.806, 6.41, 14.956], [0.701, 4.425, 12.281], [2.181, 2.524, 15.753], [3.843, 1.431, 17.692], [3.794, 3.947, 17.572], [3.014, 3.699, 13.888], [9.081, 3.565, 13.1], [0.574, 3.364, 14.326], [7.408, 1.254, 14.689], [7.136, 2.236, 15.752]]}, "run_times": ["melt and quench of 2 cells with the learned potential PET-MAD, 64 runs (166 atoms): 2,030 to 6,661 s each on 4 vCPUs (AMD EPYC, Intel Xeon).", "r²SCAN relaxation, 127 runs (166 atoms): 93 to 760 s each on 16 vCPUs (AMD EPYC, Intel Xeon).", "HSE06 single point, 4 runs (166 atoms): 392 to 608 s each on 16 vCPUs (AMD EPYC)."]}